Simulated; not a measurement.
{"formula": "Cd2TeS", "space_group": "I-42d", "property": "surface energy and band edges", "of": {"face": "(1 0 2)", "termination": "Cd, with Cd2Te2S2 at 0.16 Å beneath it as cut"}, "method": {"name": "r²SCAN+rVV10 on a slab, with HSE06 for the band edges that are marked so", "program": "dft", "known_error": "In our tests on ten faces, ionisation energies were on average 0.4 eV off in HSE06 and 0.8 in r²SCAN, and up to 1.1 and 1.7 too low (MgO), and seven faces' affinities 0.3 and 0.4 eV off on average, and up to 0.9 and 1.2; the surface energy is untested."}, "notes": ["The cut breaks 3.7 Cd–S (2.55 Å) and 3.7 Cd–Te (2.81 Å) bonds per nm², for the two new faces together.", "The slab is bare and stoichiometric. A learned potential (PET-OMat) chose its cut and starting positions, from which r²SCAN+rVV10 relaxed it, with its middle held. A reconstruction may have been missed.", "The remaining notes are on the crystal's structure and ground state.", "Without spin–orbit coupling, a narrow gap in r²SCAN+rVV10 of a compound of Sb, Te, Hg or Tl can be too wide as well as too narrow.", "With spin–orbit coupling a gap in r²SCAN+rVV10 is usually too narrow, so it needn't be nearer the real one than the gap without."], "caution": "The crystal's structure or ground state is in some doubt; see the notes after the results.", "values": {"surface_energy_J_per_m2": 0.45, "ionisation_energy_eV": 5.78, "electron_affinity_eV": 4.6, "ionisation_energy_hse06_eV": 6.03, "electron_affinity_hse06_eV": 4.39, "gap_at_face_eV": 1.18, "tensile_surface_stress_averaged_over_directions_N_per_m": 0.2, "outer_atoms_move_out_from_slab_middle_A": {"Cd": -0.57}}, "structure": {"cell": {"a": 6.185, "c": 12.311}, "sites": [["Cd", "8d", 0.2867, 0.25, 0.125], ["Te", "4a", 0, 0, 0], ["S", "4b", 0, 0, 0.5]], "relaxed_in": "r²SCAN+rVV10", "starting_structure": "a calculated one from the Alexandria database", "slab": {"atoms": 64, "thickness_A": 17.5, "surface_cell": {"a": 6.18, "b": 17.45, "gamma": 90.0}}}, "ground_state": {"method": "r²SCAN+rVV10", "program": "dft", "energy_above_hull_meV_per_atom": 19, "magnetic_order": "none"}, "notes_on_the_results": {"notes": ["The values leave out spin–orbit coupling, which takes the crystal's gap from 1.18 to 1.06 eV, and can move both band edges.", "The remaining notes are on the crystal's structure and ground state.", "Learned potentials relaxed some other structures of this formula and put them higher, and DFT didn't calculate them, so one may still be lower."]}, "run_times": {"this_property": ["The learned potential PET-OMat, first guess at the structure, which DFT may not use (8 atoms): 13 s on 4 vCPUs (AMD EPYC).", "The learned potential PET-OMat, screening and relaxations of candidate slabs, 3 runs (at most 128 atoms): from 36 s (1 face) to 3.0 min (13 faces) on 16 vCPUs, summing to 4.3 min.", "r²SCAN+rVV10 relaxation in a fixed cell, 6 runs (cell with vacuum): from 27 s (40 atoms, 3 k-points, 4 steps) to 67 s (40 atoms, 9 k-points, 6 steps) on 16 vCPUs (AMD EPYC), summing to 4.5 min.", "r²SCAN+rVV10 single point, 7 runs: from 10 s (8 atoms, 54 k-points) to 52 s (24 atoms, 9 k-points, cell with vacuum) on 4 vCPUs (AMD EPYC), summing to 3.2 min.", "r²SCAN+rVV10 single point, 5 runs (cell with vacuum): from 19 s (24 atoms, 16 k-points) to 92 s (64 atoms, 8 k-points) on 16 vCPUs (AMD EPYC), summing to 3.5 min.", "r²SCAN+rVV10 single point with band energies, 3 runs (cell with vacuum): from 43 s (32 atoms, 16 k-points, bands at 16 k-points) to 3.2 min (64 atoms, 8 k-points, bands at 14 k-points) on 16 vCPUs (AMD EPYC), summing to 5.2 min.", "r²SCAN+rVV10 single point with band energies, 2 runs (8 atoms, bands at 1 k-point): 10 s (75 k-points) and 10 s (32 k-points) on 4 vCPUs (AMD EPYC).", "HSE06 single point (8 atoms, 75 k-points): 16 s on 16 vCPUs (AMD EPYC).", "HSE06 single point, 3 runs (cell with vacuum): from 8.4 min (24 atoms, 4 k-points) to 78 min (40 atoms, 2 k-points) on 16 vCPUs (AMD EPYC), summing to 97 min.", "Together these used 31 vCPU-hours.", "These runs were for 3 cuts of its faces together."]}}